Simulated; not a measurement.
{"material": "amorphous Ga₀.₉Hf₀.₁O₁.₅₅ on 4H-SiC", "family": "amorphous insulators on GaN and silicon carbide", "design": {"channel": "4H-SiC", "host": "Ga", "guest": "Hf", "share": 0.1, "nitrogen": 0}, "what": "one periodic stack of amorphous Ga₀.₉Hf₀.₁O₁.₅₅ and 4H-SiC(0001), with two interfaces", "formula": "Ga40Hf4C120H24O80Si120", "method": "Quenched from the melt with the learned potential PET-MAD, and partly relaxed in r²SCAN with the channel's inner planes held. The barriers use this stack's line-up, HSE06 edges for the channel, and dielectric-dependent PBE0 edges for the vibrating glass. The channel is two mirrored halves, whose backs are capped with hydrogen and face each other across a gap.", "check_against_measurements": {"summary": "Barriers for holes were compared with 18 photoemission values from three groups, mostly of simple oxides on GaN. A change of insulator within one group's values was 0.63 eV off, against 1.03 eV for predicting no change, but among the metal oxides alone it was hardly better than predicting no change. Barriers for electrons failed the same check (1.6 eV off, no better than no change), and oxynitrides, the interface's own dipole and the other properties are unchecked.", "properties": {"barrier for holes": {"bar": "missed, with an error in a change of 0.63 eV, where 0.5 was allowed and predicting no change gives 1.03", "least_change_taken_as_resolved": "0.65 eV"}}, "failed": {"barrier for electrons": "an error in a change of 1.63 eV, against a bar of 0.50 and 1.60 for predicting no change"}}, "known_limit": "Against 12 measured cases on GaN and SiC, ten of this method's conduction edges were within about 0.8 eV, as often high as low. MgO's was about 3 eV too low, and that of an oxide of Al and Ti 1.5 eV too high. So a change in the barrier for electrons between insulators was no better than predicting none.", "caveats": ["By our own rule, a cell is partly crystallised if its cations' strongest Bragg peak is over half a perfect crystal's. Glassy ones have 0.15 to 0.4 of it, and some lie between.", "The hybrid's gaps of these glasses can miss those of real films by about 2 eV either way. Silica's is 9.9 eV against a measured 8.9 (Afanas'ev and Stesmans, 2000), and MgO's barriers on GaN are 2.3 eV for holes and 0.1 for electrons, against a measured 1.2 and 2.8 (Supardan and colleagues, 2019)."], "quench_ps": 13.8, "partly_crystallised": false, "strongest_bragg_peak_of_the_cations": 0.307, "barriers_ev": {"electrons": -0.586, "holes": 2.32}, "r2scan_gap_at_one_k_point_ev": 2.106, "largest_force_left_ev_angstrom": 0.168, "structure_from_learned_potential": {"lattice_angstrom": [[9.228, 5.328, 0.0], [-9.228, 5.328, 0.0], [0.0, 0.0, 45.234]], "sites_fractional": [["Si", 0.9995, 0.5016, 0.6061], ["Si", 0.1603, 0.8305, 0.6068], ["Si", 0.9983, 0.0079, 0.6081], ["Si", 0.1668, 0.3389, 0.6041], ["Si", 0.3316, 0.6694, 0.604], ["Si", 0.3264, 0.1638, 0.6067], ["Si", 0.4968, 0.4986, 0.6051], ["Si", 0.6609, 0.8307, 0.6066], ["Si", 0.496, 0.9997, 0.6059], ["Si", 0.6606, 0.3307, 0.608], ["Si", 0.8305, 0.671, 0.6075], ["Si", 0.8277, 0.1659, 0.6051], ["C", 0.1641, 0.6681, 0.5914], ["C", 0.3275, 0.9987, 0.5926], ["C", 0.1649, 0.1695, 0.5923], ["C", 0.3334, 0.5029, 0.5907], ["C", 0.4987, 0.8349, 0.5916], ["C", 0.4951, 0.3305, 0.593], ["C", 0.6636, 0.6659, 0.5921], ["C", 0.8294, 0.9982, 0.5927], ["C", 0.6623, 0.1678, 0.592], ["C", 0.8296, 0.5006, 0.5941], ["C", 0.9976, 0.8379, 0.5935], ["C", 0.9975, 0.334, 0.5917], ["Si", 0.1661, 0.6672, 0.55], ["Si", 0.332, 0.9997, 0.5506], ["Si", 0.1663, 0.1667, 0.5503], ["Si", 0.3336, 0.5006, 0.5496], ["Si", 0.5002, 0.8339, 0.5501], ["Si", 0.4992, 0.3324, 0.5506], ["Si", 0.6664, 0.6667, 0.5504], ["Si", 0.8327, 0.9991, 0.5507], ["Si", 0.6658, 0.1672, 0.5504], ["Si", 0.8324, 0.4999, 0.5512], ["Si", 0.9995, 0.8344, 0.5511], ["Si", 0.9995, 0.3336, 0.5501], ["C", 0.1667, 0.5, 0.5364], ["C", 0.3333, 0.8333, 0.5364], ["C", 0.1667, 1.0, 0.5364], ["C", 0.3333, 0.3333, 0.5364], ["C", 0.5, 0.6667, 0.5364], ["C", 0.5, 0.1667, 0.5364], ["C", 0.6667, 0.5, 0.5364], ["C", 0.8333, 0.8333, 0.5364], ["C", 0.6667, 1.0, 0.5364], ["C", 0.8333, 0.3333, 0.5364], ["C", 0.0, 0.6667, 0.5364], ["C", 0.0, 0.1667, 0.5364], ["Si", 0.1667, 0.5, 0.4945], ["Si", 0.3333, 0.8333, 0.4945], ["Si", 0.1667, 1.0, 0.4945], ["Si", 0.3333, 0.3333, 0.4945], ["Si", 0.5, 0.6667, 0.4945], ["Si", 0.5, 0.1667, 0.4945], ["Si", 0.6667, 0.5, 0.4945], ["Si", 0.8333, 0.8333, 0.4945], ["Si", 0.6667, 1.0, 0.4945], ["Si", 0.8333, 0.3333, 0.4945], ["Si", 0.0, 0.6667, 0.4945], ["Si", 0.0, 0.1667, 0.4945], ["C", 0.1667, 0.6667, 0.4806], ["C", 0.3333, 0.0, 0.4806], ["C", 0.1667, 0.1667, 0.4806], ["C", 0.3333, 0.5, 0.4806], ["C", 0.5, 0.8333, 0.4806], ["C", 0.5, 0.3333, 0.4806], ["C", 0.6667, 0.6667, 0.4806], ["C", 0.8333, 0.0, 0.4806], ["C", 0.6667, 0.1667, 0.4806], ["C", 0.8333, 0.5, 0.4806], ["C", 0.0, 0.8333, 0.4806], ["C", 0.0, 0.3333, 0.4806], ["Si", 0.1667, 0.6667, 0.4388], ["Si", 0.3333, 0.0, 0.4388], ["Si", 0.1667, 0.1667, 0.4388], ["Si", 0.3333, 0.5, 0.4388], ["Si", 0.5, 0.8333, 0.4388], ["Si", 0.5, 0.3333, 0.4388], ["Si", 0.6667, 0.6667, 0.4388], ["Si", 0.8333, 0.0, 0.4388], ["Si", 0.6667, 0.1667, 0.4388], ["Si", 0.8333, 0.5, 0.4388], ["Si", 0.0, 0.8333, 0.4388], ["Si", 0.0, 0.3333, 0.4388], ["C", 1.0, 0.5, 0.425], ["C", 0.1667, 0.8333, 0.425], ["C", 0.0, 0.0, 0.425], ["C", 0.1667, 0.3333, 0.425], ["C", 0.3333, 0.6667, 0.425], ["C", 0.3333, 0.1667, 0.425], ["C", 0.5, 0.5, 0.425], ["C", 0.6667, 0.8333, 0.425], ["C", 0.5, 1.0, 0.425], ["C", 0.6667, 0.3333, 0.425], ["C", 0.8333, 0.6667, 0.425], ["C", 0.8333, 0.1667, 0.425], ["Si", 1.0, 0.5, 0.3832], ["Si", 0.1667, 0.8333, 0.3832], ["Si", 0.0, 0.0, 0.3832], ["Si", 0.1667, 0.3333, 0.3832], ["Si", 0.3333, 0.6667, 0.3832], ["Si", 0.3333, 0.1667, 0.3832], ["Si", 0.5, 0.5, 0.3832], ["Si", 0.6667, 0.8333, 0.3832], ["Si", 0.5, 1.0, 0.3832], ["Si", 0.6667, 0.3333, 0.3832], ["Si", 0.8333, 0.6667, 0.3832], ["Si", 0.8333, 0.1667, 0.3832], ["C", 0.1667, 0.6667, 0.3692], ["C", 0.3333, 0.0, 0.3692], ["C", 0.1667, 0.1667, 0.3692], ["C", 0.3333, 0.5, 0.3692], ["C", 0.5, 0.8333, 0.3692], ["C", 0.5, 0.3333, 0.3692], ["C", 0.6667, 0.6667, 0.3692], ["C", 0.8333, 0.0, 0.3692], ["C", 0.6667, 0.1667, 0.3692], ["C", 0.8333, 0.5, 0.3692], ["C", 0.0, 0.8333, 0.3692], ["C", 0.0, 0.3333, 0.3692], ["H", 0.1667, 0.6667, 0.3456], ["H", 0.3333, 0.0, 0.3456], ["H", 0.1667, 0.1667, 0.3456], ["H", 0.3333, 0.5, 0.3456], ["H", 0.5, 0.8333, 0.3456], ["H", 0.5, 0.3333, 0.3456], ["H", 0.6667, 0.6667, 0.3456], ["H", 0.8333, 0.0, 0.3456], ["H", 0.6667, 0.1667, 0.3456], ["H", 0.8333, 0.5, 0.3456], ["H", 0.0, 0.8333, 0.3456], ["H", 0.0, 0.3333, 0.3456], ["Si", 0.0033, 0.5022, 0.9998], ["Si", 0.1679, 0.8332, 0.9994], ["Si", 0.002, 0.9989, 0.0005], ["Si", 0.1684, 0.3337, 0.9987], ["Si", 0.3356, 0.67, 0.999], ["Si", 0.3374, 0.1662, 0.0015], ["Si", 0.5052, 0.5016, 0.9993], ["Si", 0.6669, 0.8315, 0.9992], ["Si", 0.5071, 0.0013, 0.9994], ["Si", 0.6711, 0.3324, 0.999], ["Si", 0.8363, 0.6678, 0.0001], ["Si", 0.8402, 0.1688, 0.0003], ["C", 0.1686, 0.6675, 0.0135], ["C", 0.3369, 0.9974, 0.0136], ["C", 0.1688, 0.1676, 0.0137], ["C", 0.3358, 0.5016, 0.0125], ["C", 0.5024, 0.8336, 0.0137], ["C", 0.5051, 0.3345, 0.0137], ["C", 0.6709, 0.6685, 0.0139], ["C", 0.8344, 0.9994, 0.0134], ["C", 0.6711, 0.1675, 0.0137], ["C", 0.8356, 0.5006, 0.0132], ["C", 0.0027, 0.8328, 0.0143], ["C", 0.0037, 0.336, 0.0139], ["Si", 0.167, 0.6668, 0.0554], ["Si", 0.3339, 0.9989, 0.0554], ["Si", 0.1669, 0.1671, 0.0555], ["Si", 0.3336, 0.5003, 0.0548], ["Si", 0.5003, 0.8332, 0.0554], ["Si", 0.5013, 0.3339, 0.0554], ["Si", 0.6674, 0.6672, 0.0555], ["Si", 0.8331, 0.9996, 0.0554], ["Si", 0.6672, 0.1668, 0.0555], ["Si", 0.8335, 0.5, 0.0554], ["Si", 0.0004, 0.8331, 0.0557], ["Si", 0.0008, 0.334, 0.0555], ["C", 0.1667, 0.5, 0.0695], ["C", 0.3333, 0.8333, 0.0695], ["C", 0.1667, 1.0, 0.0695], ["C", 0.3333, 0.3333, 0.0695], ["C", 0.5, 0.6667, 0.0695], ["C", 0.5, 0.1667, 0.0695], ["C", 0.6667, 0.5, 0.0695], ["C", 0.8333, 0.8333, 0.0695], ["C", 0.6667, 1.0, 0.0695], ["C", 0.8333, 0.3333, 0.0695], ["C", 0.0, 0.6667, 0.0695], ["C", 0.0, 0.1667, 0.0695], ["Si", 0.1667, 0.5, 0.1113], ["Si", 0.3333, 0.8333, 0.1113], ["Si", 0.1667, 1.0, 0.1113], ["Si", 0.3333, 0.3333, 0.1113], ["Si", 0.5, 0.6667, 0.1113], ["Si", 0.5, 0.1667, 0.1113], ["Si", 0.6667, 0.5, 0.1113], ["Si", 0.8333, 0.8333, 0.1113], ["Si", 0.6667, 1.0, 0.1113], ["Si", 0.8333, 0.3333, 0.1113], ["Si", 0.0, 0.6667, 0.1113], ["Si", 0.0, 0.1667, 0.1113], ["C", 0.1667, 0.6667, 0.1253], ["C", 0.3333, 0.0, 0.1253], ["C", 0.1667, 0.1667, 0.1253], ["C", 0.3333, 0.5, 0.1253], ["C", 0.5, 0.8333, 0.1253], ["C", 0.5, 0.3333, 0.1253], ["C", 0.6667, 0.6667, 0.1253], ["C", 0.8333, 0.0, 0.1253], ["C", 0.6667, 0.1667, 0.1253], ["C", 0.8333, 0.5, 0.1253], ["C", 0.0, 0.8333, 0.1253], ["C", 0.0, 0.3333, 0.1253], ["Si", 0.1667, 0.6667, 0.167], ["Si", 0.3333, 0.0, 0.167], ["Si", 0.1667, 0.1667, 0.167], ["Si", 0.3333, 0.5, 0.167], ["Si", 0.5, 0.8333, 0.167], ["Si", 0.5, 0.3333, 0.167], ["Si", 0.6667, 0.6667, 0.167], ["Si", 0.8333, 0.0, 0.167], ["Si", 0.6667, 0.1667, 0.167], ["Si", 0.8333, 0.5, 0.167], ["Si", 0.0, 0.8333, 0.167], ["Si", 0.0, 0.3333, 0.167], ["C", 1.0, 0.5, 0.1808], ["C", 0.1667, 0.8333, 0.1808], ["C", 0.0, 0.0, 0.1808], ["C", 0.1667, 0.3333, 0.1808], ["C", 0.3333, 0.6667, 0.1808], ["C", 0.3333, 0.1667, 0.1808], ["C", 0.5, 0.5, 0.1808], ["C", 0.6667, 0.8333, 0.1808], ["C", 0.5, 1.0, 0.1808], ["C", 0.6667, 0.3333, 0.1808], ["C", 0.8333, 0.6667, 0.1808], ["C", 0.8333, 0.1667, 0.1808], ["Si", 1.0, 0.5, 0.2226], ["Si", 0.1667, 0.8333, 0.2226], ["Si", 0.0, 0.0, 0.2226], ["Si", 0.1667, 0.3333, 0.2226], ["Si", 0.3333, 0.6667, 0.2226], ["Si", 0.3333, 0.1667, 0.2226], ["Si", 0.5, 0.5, 0.2226], ["Si", 0.6667, 0.8333, 0.2226], ["Si", 0.5, 1.0, 0.2226], ["Si", 0.6667, 0.3333, 0.2226], ["Si", 0.8333, 0.6667, 0.2226], ["Si", 0.8333, 0.1667, 0.2226], ["C", 0.1667, 0.6667, 0.2366], ["C", 0.3333, 0.0, 0.2366], ["C", 0.1667, 0.1667, 0.2366], ["C", 0.3333, 0.5, 0.2366], ["C", 0.5, 0.8333, 0.2366], ["C", 0.5, 0.3333, 0.2366], ["C", 0.6667, 0.6667, 0.2366], ["C", 0.8333, 0.0, 0.2366], ["C", 0.6667, 0.1667, 0.2366], ["C", 0.8333, 0.5, 0.2366], ["C", 0.0, 0.8333, 0.2366], ["C", 0.0, 0.3333, 0.2366], ["H", 0.1667, 0.6667, 0.2602], ["H", 0.3333, 0.0, 0.2602], ["H", 0.1667, 0.1667, 0.2602], ["H", 0.3333, 0.5, 0.2602], ["H", 0.5, 0.8333, 0.2602], ["H", 0.5, 0.3333, 0.2602], ["H", 0.6667, 0.6667, 0.2602], ["H", 0.8333, 0.0, 0.2602], ["H", 0.6667, 0.1667, 0.2602], ["H", 0.8333, 0.5, 0.2602], ["H", 0.0, 0.8333, 0.2602], ["H", 0.0, 0.3333, 0.2602], ["Ga", 0.8015, 0.7597, 0.6766], ["O", 0.4454, 0.5778, 0.7513], ["O", 0.4525, 0.1534, 0.9041], ["O", 0.6138, 0.6306, 0.6895], ["Ga", 0.7353, 0.8662, 0.7987], ["O", 0.2637, 0.4807, 0.8643], ["O", 0.3302, 0.5702, 0.6891], ["O", 0.8532, 0.1786, 0.9637], ["O", 0.6547, 0.0182, 0.9135], ["O", 0.8112, 0.7943, 0.9142], ["Hf", 0.0024, 0.8533, 0.9346], ["Ga", 0.169, 0.5094, 0.6632], ["O", 0.6841, 0.4956, 0.9175], ["O", 0.3505, 0.8283, 0.9142], ["Ga", 0.651, 0.6482, 0.9392], ["O", 0.4977, 0.8727, 0.7259], ["Ga", 0.6677, 0.2424, 0.6794], ["O", 0.8153, 0.1646, 0.6404], ["Ga", 0.2053, 0.2289, 0.6667], ["O", 0.5344, 0.0078, 0.963], ["O", 0.3638, 0.3348, 0.694], ["O", 0.656, 0.4659, 0.7583], ["O", 0.7538, 0.907, 0.8561], ["Ga", 0.1764, 0.9607, 0.8286], ["O", 0.8585, 0.4075, 0.7454], ["Ga", 0.707, 0.0328, 0.8744], ["O", 0.6387, 0.3228, 0.6444], ["O", 0.3753, 0.0451, 0.8136], ["O", 0.0655, 0.7595, 0.8202], ["O", 0.6912, 0.3271, 0.9625], ["Ga", 0.4174, 0.9854, 0.724], ["O", 0.3263, 0.2679, 0.7668], ["Ga", 0.0861, 0.8913, 0.7543], ["O", 0.7216, 0.8331, 0.7564], ["Ga", 0.34, 0.9929, 0.6634], ["Ga", 0.8476, 0.9774, 0.7318], ["O", 0.157, 0.3287, 0.9628], ["O", 0.0594, 0.2372, 0.6891], ["O", 0.0654, 0.5342, 0.6964], ["Ga", 0.887, 0.102, 0.6694], ["O", 0.0626, 0.0343, 0.8515], ["O", 0.6907, 0.4153, 0.6978], ["O", 0.862, 0.2028, 0.8541], ["Ga", 0.7452, 0.7492, 0.8756], ["O", 0.4818, 0.4585, 0.8128], ["O", 0.3325, 0.6632, 0.6404], ["Ga", 0.345, 0.5198, 0.9037], ["O", 0.0514, 0.2417, 0.898], ["O", 0.1399, 0.0187, 0.7902], ["O", 0.2466, 0.8716, 0.6955], ["Ga", 0.3268, 0.4572, 0.7199], ["O", 0.0078, 0.5088, 0.9627], ["Ga", 0.6694, 0.5321, 0.8332], ["O", 0.997, 0.9821, 0.9649], ["O", 0.5756, 0.563, 0.867], ["Ga", 0.0304, 0.6915, 0.8618], ["O", 0.8385, 0.668, 0.9628], ["Ga", 0.9635, 0.1194, 0.8348], ["Ga", 0.699, 0.3149, 0.772], ["Ga", 0.4892, 0.4538, 0.7719], ["O", 0.0201, 0.5121, 0.6418], ["O", 0.6567, 0.3554, 0.8551], ["O", 0.3077, 0.1492, 0.6444], ["O", 0.7944, 0.4779, 0.808], ["Ga", 0.3579, 0.1119, 0.7762], ["O", 0.5325, 0.1534, 0.758], ["Ga", 0.384, 0.9658, 0.8856], ["O", 0.8214, 0.9331, 0.6922], ["O", 0.8997, 0.0429, 0.7987], ["O", 0.7041, 0.2063, 0.806], ["O", 0.5133, 0.6805, 0.9154], ["Ga", 0.183, 0.6848, 0.9362], ["O", 0.1354, 0.2814, 0.8144], ["Ga", 0.9029, 0.672, 0.7974], ["O", 0.6481, 0.8153, 0.6429], ["Ga", 0.1595, 0.1604, 0.8827], ["O", 0.2053, 0.8801, 0.8659], ["O", 0.3348, 0.6932, 0.9627], ["O", 0.1617, 0.8297, 0.6435], ["Hf", 0.5386, 0.3671, 0.8871], ["O", 0.3477, 0.1549, 0.9667], ["O", 0.1807, 0.3557, 0.6407], ["Ga", 0.3119, 0.3836, 0.8354], ["O", 0.3638, 0.3569, 0.9131], ["Ga", 0.5391, 0.0244, 0.8151], ["O", 0.0073, 0.0422, 0.6442], ["O", 0.9454, 0.7026, 0.7581], ["Ga", 0.5551, 0.4375, 0.6765], ["O", 0.9855, 0.4932, 0.8569], ["O", 0.5183, 0.5076, 0.9641], ["O", 0.9178, 0.7056, 0.7004], ["Ga", 0.5112, 0.84, 0.9371], ["O", 0.7507, 0.7063, 0.8082], ["Ga", 0.3262, 0.1819, 0.9302], ["O", 0.5336, 0.0021, 0.8572], ["O", 0.5586, 0.8708, 0.7962], ["Ga", 0.8445, 0.494, 0.935], ["Ga", 0.6981, 0.169, 0.9411], ["O", 0.6509, 0.8155, 0.9628], ["O", 0.1537, 0.0394, 0.9131], ["Ga", 0.49, 0.6633, 0.6631], ["Ga", 0.0665, 0.4051, 0.8783], ["O", 0.4857, 0.996, 0.6414], ["O", 0.0148, 0.6717, 0.9149], ["O", 0.275, 0.9447, 0.7522], ["O", 0.1601, 0.3679, 0.7428], ["O", 0.3337, 0.2577, 0.8605], ["Ga", 0.8074, 0.3445, 0.8367], ["O", 0.8572, 0.3326, 0.9184], ["O", 0.4892, 0.4964, 0.6417], ["O", 0.8006, 0.2013, 0.695], ["O", 0.4802, 0.1165, 0.6924], ["O", 0.9054, 0.1588, 0.7478], ["Ga", 0.0191, 0.3279, 0.9385], ["Ga", 0.0793, 0.7113, 0.6818], ["Hf", 0.9714, 0.3358, 0.721], ["O", 0.0385, 0.0193, 0.7391], ["O", 0.8478, 0.6676, 0.8597], ["O", 0.8336, 0.6829, 0.6432], ["Ga", 0.5263, 0.7825, 0.7551], ["Ga", 0.8101, 0.547, 0.7287], ["O", 0.1519, 0.8224, 0.9626], ["Hf", 0.0941, 0.1851, 0.7713], ["O", 0.166, 0.5112, 0.9152]]}, "structure_after_r2scan": {"lattice_angstrom": [[9.228, 5.328, 0.0], [-9.228, 5.328, 0.0], [0.0, 0.0, 45.234]], "sites_fractional": [["Si", 0.002, 0.5051, 0.6066], ["Si", 0.1615, 0.8318, 0.6054], ["Si", 0.9986, 0.0063, 0.6073], ["Si", 0.1674, 0.3376, 0.6042], ["Si", 0.3331, 0.6687, 0.6041], ["Si", 0.3273, 0.1624, 0.6062], ["Si", 0.4976, 0.4979, 0.6047], ["Si", 0.6612, 0.8298, 0.6064], ["Si", 0.4972, 0.9986, 0.6051], ["Si", 0.6606, 0.3298, 0.6078], ["Si", 0.8314, 0.6704, 0.6068], ["Si", 0.8284, 0.166, 0.6052], ["C", 0.1657, 0.6684, 0.5913], ["C", 0.3293, 0.9989, 0.5919], ["C", 0.1656, 0.1689, 0.5921], ["C", 0.3333, 0.5018, 0.5908], ["C", 0.4992, 0.8339, 0.5913], ["C", 0.4958, 0.3299, 0.5927], ["C", 0.6642, 0.6655, 0.5918], ["C", 0.8297, 0.9984, 0.5927], ["C", 0.6635, 0.1676, 0.5919], ["C", 0.8306, 0.4999, 0.5942], ["C", 0.9976, 0.8372, 0.5927], ["C", 0.9984, 0.3353, 0.5925], ["Si", 0.1665, 0.667, 0.5499], ["Si", 0.3324, 0.9998, 0.5502], ["Si", 0.1665, 0.1667, 0.5502], ["Si", 0.3336, 0.5004, 0.5496], ["Si", 0.5002, 0.8334, 0.55], ["Si", 0.4993, 0.3323, 0.5505], ["Si", 0.6665, 0.6667, 0.5503], ["Si", 0.8325, 0.9989, 0.5506], ["Si", 0.6661, 0.1672, 0.5503], ["Si", 0.8326, 0.4996, 0.5512], ["Si", 0.9994, 0.8344, 0.5507], ["Si", 0.9996, 0.334, 0.5504], ["C", 0.1667, 0.5, 0.5364], ["C", 0.3333, 0.8333, 0.5364], ["C", 0.1667, 1.0, 0.5364], ["C", 0.3333, 0.3333, 0.5364], ["C", 0.5, 0.6667, 0.5364], ["C", 0.5, 0.1667, 0.5364], ["C", 0.6667, 0.5, 0.5364], ["C", 0.8333, 0.8333, 0.5364], ["C", 0.6667, 1.0, 0.5364], ["C", 0.8333, 0.3333, 0.5364], ["C", 0.0, 0.6667, 0.5364], ["C", 0.0, 0.1667, 0.5364], ["Si", 0.1667, 0.5, 0.4945], ["Si", 0.3333, 0.8333, 0.4945], ["Si", 0.1667, 1.0, 0.4945], ["Si", 0.3333, 0.3333, 0.4945], ["Si", 0.5, 0.6667, 0.4945], ["Si", 0.5, 0.1667, 0.4945], ["Si", 0.6667, 0.5, 0.4945], ["Si", 0.8333, 0.8333, 0.4945], ["Si", 0.6667, 1.0, 0.4945], ["Si", 0.8333, 0.3333, 0.4945], ["Si", 0.0, 0.6667, 0.4945], ["Si", 0.0, 0.1667, 0.4945], ["C", 0.1667, 0.6667, 0.4806], ["C", 0.3333, 0.0, 0.4806], ["C", 0.1667, 0.1667, 0.4806], ["C", 0.3333, 0.5, 0.4806], ["C", 0.5, 0.8333, 0.4806], ["C", 0.5, 0.3333, 0.4806], ["C", 0.6667, 0.6667, 0.4806], ["C", 0.8333, 0.0, 0.4806], ["C", 0.6667, 0.1667, 0.4806], ["C", 0.8333, 0.5, 0.4806], ["C", 0.0, 0.8333, 0.4806], ["C", 0.0, 0.3333, 0.4806], ["Si", 0.1667, 0.6667, 0.4388], ["Si", 0.3333, 0.0, 0.4388], ["Si", 0.1667, 0.1667, 0.4388], ["Si", 0.3333, 0.5, 0.4388], ["Si", 0.5, 0.8333, 0.4388], ["Si", 0.5, 0.3333, 0.4388], ["Si", 0.6667, 0.6667, 0.4388], ["Si", 0.8333, 0.0, 0.4388], ["Si", 0.6667, 0.1667, 0.4388], ["Si", 0.8333, 0.5, 0.4388], ["Si", 0.0, 0.8333, 0.4388], ["Si", 0.0, 0.3333, 0.4388], ["C", 1.0, 0.5, 0.425], ["C", 0.1667, 0.8333, 0.425], ["C", 0.0, 0.0, 0.425], ["C", 0.1667, 0.3333, 0.425], ["C", 0.3333, 0.6667, 0.425], ["C", 0.3333, 0.1667, 0.425], ["C", 0.5, 0.5, 0.425], ["C", 0.6667, 0.8333, 0.425], ["C", 0.5, 1.0, 0.425], ["C", 0.6667, 0.3333, 0.425], ["C", 0.8333, 0.6667, 0.425], ["C", 0.8333, 0.1667, 0.425], ["Si", 1.0, 0.5, 0.3832], ["Si", 0.1667, 0.8333, 0.3832], ["Si", 0.0, 0.0, 0.3832], ["Si", 0.1667, 0.3333, 0.3832], ["Si", 0.3333, 0.6667, 0.3832], ["Si", 0.3333, 0.1667, 0.3832], ["Si", 0.5, 0.5, 0.3832], ["Si", 0.6667, 0.8333, 0.3832], ["Si", 0.5, 1.0, 0.3832], ["Si", 0.6667, 0.3333, 0.3832], ["Si", 0.8333, 0.6667, 0.3832], ["Si", 0.8333, 0.1667, 0.3832], ["C", 0.1667, 0.6667, 0.3692], ["C", 0.3333, 0.0, 0.3692], ["C", 0.1667, 0.1667, 0.3692], ["C", 0.3333, 0.5, 0.3692], ["C", 0.5, 0.8333, 0.3692], ["C", 0.5, 0.3333, 0.3692], ["C", 0.6667, 0.6667, 0.3692], ["C", 0.8333, 0.0, 0.3692], ["C", 0.6667, 0.1667, 0.3692], ["C", 0.8333, 0.5, 0.3692], ["C", 0.0, 0.8333, 0.3692], ["C", 0.0, 0.3333, 0.3692], ["H", 0.1667, 0.6667, 0.3456], ["H", 0.3333, 0.0, 0.3456], ["H", 0.1667, 0.1667, 0.3456], ["H", 0.3333, 0.5, 0.3456], ["H", 0.5, 0.8333, 0.3456], ["H", 0.5, 0.3333, 0.3456], ["H", 0.6667, 0.6667, 0.3456], ["H", 0.8333, 0.0, 0.3456], ["H", 0.6667, 0.1667, 0.3456], ["H", 0.8333, 0.5, 0.3456], ["H", 0.0, 0.8333, 0.3456], ["H", 0.0, 0.3333, 0.3456], ["Si", 0.0027, 0.5006, 0.0013], ["Si", 0.167, 0.8329, 0.0002], ["Si", 0.0009, 0.9973, 0.0003], ["Si", 0.1669, 0.3315, 0.9991], ["Si", 0.3336, 0.6675, 0.9995], ["Si", 0.3361, 0.1652, 0.0009], ["Si", 0.503, 0.4994, 0.9993], ["Si", 0.6651, 0.8294, 0.9994], ["Si", 0.5053, 0.9996, 0.9997], ["Si", 0.6695, 0.3308, 0.9995], ["Si", 0.8346, 0.6658, 0.0004], ["Si", 0.8377, 0.1665, 0.001], ["C", 0.168, 0.667, 0.0139], ["C", 0.336, 0.9974, 0.0135], ["C", 0.168, 0.1658, 0.0135], ["C", 0.3344, 0.4998, 0.0126], ["C", 0.5007, 0.8318, 0.0137], ["C", 0.5032, 0.3328, 0.0136], ["C", 0.669, 0.6664, 0.0139], ["C", 0.8333, 0.9975, 0.0133], ["C", 0.6693, 0.1658, 0.014], ["C", 0.8346, 0.4992, 0.0135], ["C", 0.0011, 0.8316, 0.0143], ["C", 0.0023, 0.3339, 0.0143], ["Si", 0.167, 0.6668, 0.0557], ["Si", 0.3338, 0.999, 0.0555], ["Si", 0.1668, 0.1667, 0.0554], ["Si", 0.3334, 0.4999, 0.0549], ["Si", 0.5, 0.8329, 0.0555], ["Si", 0.5009, 0.3334, 0.0554], ["Si", 0.6671, 0.6668, 0.0555], ["Si", 0.8329, 0.9991, 0.0554], ["Si", 0.6667, 0.1664, 0.0556], ["Si", 0.8331, 0.4997, 0.0556], ["Si", 0.0001, 0.8329, 0.0558], ["Si", 0.0005, 0.3335, 0.0558], ["C", 0.1667, 0.5, 0.0695], ["C", 0.3333, 0.8333, 0.0695], ["C", 0.1667, 1.0, 0.0695], ["C", 0.3333, 0.3333, 0.0695], ["C", 0.5, 0.6667, 0.0695], ["C", 0.5, 0.1667, 0.0695], ["C", 0.6667, 0.5, 0.0695], ["C", 0.8333, 0.8333, 0.0695], ["C", 0.6667, 1.0, 0.0695], ["C", 0.8333, 0.3333, 0.0695], ["C", 0.0, 0.6667, 0.0695], ["C", 0.0, 0.1667, 0.0695], ["Si", 0.1667, 0.5, 0.1113], ["Si", 0.3333, 0.8333, 0.1113], ["Si", 0.1667, 1.0, 0.1113], ["Si", 0.3333, 0.3333, 0.1113], ["Si", 0.5, 0.6667, 0.1113], ["Si", 0.5, 0.1667, 0.1113], ["Si", 0.6667, 0.5, 0.1113], ["Si", 0.8333, 0.8333, 0.1113], ["Si", 0.6667, 1.0, 0.1113], ["Si", 0.8333, 0.3333, 0.1113], ["Si", 0.0, 0.6667, 0.1113], ["Si", 0.0, 0.1667, 0.1113], ["C", 0.1667, 0.6667, 0.1253], ["C", 0.3333, 0.0, 0.1253], ["C", 0.1667, 0.1667, 0.1253], ["C", 0.3333, 0.5, 0.1253], ["C", 0.5, 0.8333, 0.1253], ["C", 0.5, 0.3333, 0.1253], ["C", 0.6667, 0.6667, 0.1253], ["C", 0.8333, 0.0, 0.1253], ["C", 0.6667, 0.1667, 0.1253], ["C", 0.8333, 0.5, 0.1253], ["C", 0.0, 0.8333, 0.1253], ["C", 0.0, 0.3333, 0.1253], ["Si", 0.1667, 0.6667, 0.167], ["Si", 0.3333, 0.0, 0.167], ["Si", 0.1667, 0.1667, 0.167], ["Si", 0.3333, 0.5, 0.167], ["Si", 0.5, 0.8333, 0.167], ["Si", 0.5, 0.3333, 0.167], ["Si", 0.6667, 0.6667, 0.167], ["Si", 0.8333, 0.0, 0.167], ["Si", 0.6667, 0.1667, 0.167], ["Si", 0.8333, 0.5, 0.167], ["Si", 0.0, 0.8333, 0.167], ["Si", 0.0, 0.3333, 0.167], ["C", 1.0, 0.5, 0.1808], ["C", 0.1667, 0.8333, 0.1808], ["C", 0.0, 0.0, 0.1808], ["C", 0.1667, 0.3333, 0.1808], ["C", 0.3333, 0.6667, 0.1808], ["C", 0.3333, 0.1667, 0.1808], ["C", 0.5, 0.5, 0.1808], ["C", 0.6667, 0.8333, 0.1808], ["C", 0.5, 1.0, 0.1808], ["C", 0.6667, 0.3333, 0.1808], ["C", 0.8333, 0.6667, 0.1808], ["C", 0.8333, 0.1667, 0.1808], ["Si", 1.0, 0.5, 0.2226], ["Si", 0.1667, 0.8333, 0.2226], ["Si", 0.0, 0.0, 0.2226], ["Si", 0.1667, 0.3333, 0.2226], ["Si", 0.3333, 0.6667, 0.2226], ["Si", 0.3333, 0.1667, 0.2226], ["Si", 0.5, 0.5, 0.2226], ["Si", 0.6667, 0.8333, 0.2226], ["Si", 0.5, 1.0, 0.2226], ["Si", 0.6667, 0.3333, 0.2226], ["Si", 0.8333, 0.6667, 0.2226], ["Si", 0.8333, 0.1667, 0.2226], ["C", 0.1667, 0.6667, 0.2366], ["C", 0.3333, 0.0, 0.2366], ["C", 0.1667, 0.1667, 0.2366], ["C", 0.3333, 0.5, 0.2366], ["C", 0.5, 0.8333, 0.2366], ["C", 0.5, 0.3333, 0.2366], ["C", 0.6667, 0.6667, 0.2366], ["C", 0.8333, 0.0, 0.2366], ["C", 0.6667, 0.1667, 0.2366], ["C", 0.8333, 0.5, 0.2366], ["C", 0.0, 0.8333, 0.2366], ["C", 0.0, 0.3333, 0.2366], ["H", 0.1667, 0.6667, 0.2602], ["H", 0.3333, 0.0, 0.2602], ["H", 0.1667, 0.1667, 0.2602], ["H", 0.3333, 0.5, 0.2602], ["H", 0.5, 0.8333, 0.2602], ["H", 0.5, 0.3333, 0.2602], ["H", 0.6667, 0.6667, 0.2602], ["H", 0.8333, 0.0, 0.2602], ["H", 0.6667, 0.1667, 0.2602], ["H", 0.8333, 0.5, 0.2602], ["H", 0.0, 0.8333, 0.2602], ["H", 0.0, 0.3333, 0.2602], ["Ga", 0.8073, 0.748, 0.6769], ["O", 0.4562, 0.5637, 0.7505], ["O", 0.4455, 0.1401, 0.9026], ["O", 0.6196, 0.618, 0.6886], ["Ga", 0.7512, 0.8652, 0.7963], ["O", 0.287, 0.4884, 0.8633], ["O", 0.3386, 0.563, 0.6893], ["O", 0.8496, 0.177, 0.9644], ["O", 0.6472, 0.0106, 0.9139], ["O", 0.8097, 0.7858, 0.9147], ["Hf", 0.0007, 0.8486, 0.9349], ["Ga", 0.1787, 0.5047, 0.6633], ["O", 0.6782, 0.4894, 0.9177], ["O", 0.3446, 0.8176, 0.9146], ["Ga", 0.6482, 0.6437, 0.9395], ["O", 0.5013, 0.8508, 0.7245], ["Ga", 0.665, 0.2252, 0.6788], ["O", 0.8165, 0.1642, 0.6408], ["Ga", 0.2029, 0.2169, 0.666], ["O", 0.5317, 0.0037, 0.9632], ["O", 0.3662, 0.3242, 0.6924], ["O", 0.6594, 0.4439, 0.7577], ["O", 0.7741, 0.9117, 0.8596], ["Ga", 0.1796, 0.9382, 0.8242], ["O", 0.8621, 0.391, 0.7443], ["Ga", 0.696, 0.0223, 0.8748], ["O", 0.6361, 0.318, 0.6445], ["O", 0.3749, 0.0215, 0.8097], ["O", 0.0721, 0.7389, 0.8159], ["O", 0.6906, 0.326, 0.963], ["Ga", 0.4138, 0.9566, 0.721], ["O", 0.3349, 0.2511, 0.7656], ["Ga", 0.0837, 0.8756, 0.7502], ["O", 0.7332, 0.8269, 0.7551], ["Ga", 0.3366, 0.979, 0.6621], ["Ga", 0.8572, 0.9737, 0.7303], ["O", 0.152, 0.3262, 0.9631], ["O", 0.0558, 0.2182, 0.6889], ["O", 0.0683, 0.5139, 0.6961], ["Ga", 0.883, 0.0883, 0.6683], ["O", 0.0751, 0.0061, 0.8465], ["O", 0.689, 0.3983, 0.6976], ["O", 0.8277, 0.1796, 0.852], ["Ga", 0.7579, 0.7419, 0.8756], ["O", 0.4973, 0.4594, 0.8117], ["O", 0.3359, 0.6603, 0.6406], ["Ga", 0.3454, 0.5094, 0.9042], ["O", 0.0557, 0.2107, 0.8748], ["O", 0.1394, 0.9991, 0.7865], ["O", 0.2493, 0.841, 0.6923], ["Ga", 0.334, 0.4454, 0.7192], ["O", 0.011, 0.5062, 0.9638], ["Ga", 0.681, 0.5294, 0.8326], ["O", 0.9973, 0.9793, 0.9646], ["O", 0.5889, 0.5611, 0.8663], ["Ga", 0.0377, 0.6753, 0.8564], ["O", 0.8355, 0.6635, 0.9632], ["Ga", 0.9478, 0.0879, 0.8414], ["Ga", 0.6938, 0.2858, 0.7675], ["Ga", 0.4946, 0.4359, 0.7715], ["O", 0.0301, 0.5264, 0.6428], ["O", 0.6622, 0.3461, 0.8558], ["O", 0.3074, 0.1429, 0.6437], ["O", 0.7993, 0.4731, 0.8093], ["Ga", 0.3581, 0.0896, 0.7722], ["O", 0.5302, 0.1252, 0.7538], ["Ga", 0.3793, 0.95, 0.8847], ["O", 0.8224, 0.9202, 0.6914], ["O", 0.9098, 0.0432, 0.8019], ["O", 0.6938, 0.1956, 0.8035], ["O", 0.509, 0.6728, 0.9159], ["Ga", 0.1812, 0.6878, 0.9381], ["O", 0.1615, 0.2871, 0.8111], ["Ga", 0.904, 0.6576, 0.7947], ["O", 0.6488, 0.8136, 0.6427], ["Ga", 0.1801, 0.1349, 0.8757], ["O", 0.2087, 0.8573, 0.8631], ["O", 0.3296, 0.687, 0.9628], ["O", 0.1602, 0.8317, 0.642], ["Hf", 0.5415, 0.3599, 0.8861], ["O", 0.3451, 0.1536, 0.9658], ["O", 0.1805, 0.3504, 0.6411], ["Ga", 0.3256, 0.3852, 0.8336], ["O", 0.3588, 0.3435, 0.911], ["Ga", 0.5412, 0.0082, 0.8138], ["O", 0.0077, 0.0381, 0.6436], ["O", 0.9404, 0.6877, 0.7554], ["Ga", 0.5581, 0.4246, 0.6745], ["O", 0.9931, 0.4789, 0.8544], ["O", 0.5141, 0.5036, 0.964], ["O", 0.9227, 0.6873, 0.6984], ["Ga", 0.5079, 0.8337, 0.9376], ["O", 0.7664, 0.7077, 0.8078], ["Ga", 0.3206, 0.1717, 0.929], ["O", 0.5227, 0.9764, 0.856], ["O", 0.5692, 0.8607, 0.795], ["Ga", 0.8374, 0.4902, 0.9353], ["Ga", 0.6938, 0.1635, 0.9417], ["O", 0.648, 0.8116, 0.9629], ["O", 0.1504, 0.0298, 0.9108], ["Ga", 0.4968, 0.6584, 0.6631], ["Ga", 0.0876, 0.3999, 0.8736], ["O", 0.4886, 0.9941, 0.6406], ["O", 0.0114, 0.6622, 0.9181], ["O", 0.2707, 0.9222, 0.7485], ["O", 0.1669, 0.3538, 0.7416], ["O", 0.3532, 0.2557, 0.857], ["Ga", 0.8023, 0.3288, 0.8353], ["O", 0.851, 0.3269, 0.9198], ["O", 0.491, 0.4935, 0.6412], ["O", 0.7971, 0.1834, 0.6956], ["O", 0.476, 0.0982, 0.6915], ["O", 0.9105, 0.1476, 0.749], ["Ga", 0.0129, 0.3456, 0.9432], ["Ga", 0.0754, 0.6875, 0.677], ["Hf", 0.9776, 0.3199, 0.72], ["O", 0.0445, 0.0104, 0.7361], ["O", 0.8608, 0.6619, 0.8597], ["O", 0.8364, 0.679, 0.6425], ["Ga", 0.5352, 0.7671, 0.7542], ["Ga", 0.8132, 0.5287, 0.7273], ["O", 0.1523, 0.8232, 0.9633], ["Hf", 0.1017, 0.175, 0.7727], ["O", 0.1538, 0.476, 0.9131]]}, "definitions": "The barrier for holes is the channel's valence edge less the insulator's, and that for electrons is the insulator's conduction edge less the channel's. By our own rule, the glass's valence edge passes over one filled level for every 20 anions, which in oxides usually puts it 0.2 to 0.7 eV under the highest, and with nitrogen can put it further. Its conduction edge passes over up to as many empty levels that are spread over fewer than ten atoms.", "run_times": ["r²SCAN and HSE06 on the channel's crystal (8 atoms): 8 s on 16 vCPUs (Intel Xeon).", "melt, quench and vibrations of the glass with PET-MAD, 6 runs (120 atoms): 2,593 to 2,874 s each on 4 vCPUs (AMD EPYC).", "r²SCAN relaxation of the glass in the DFT code, 6 runs (120 atoms): 208 to 909 s each on 16 vCPUs (AMD EPYC, Intel Xeon).", "levels of the glass in the DFT code, once with HSE06 and twice with dielectric-dependent PBE0, 6 runs (120 atoms): 415 to 1,217 s each on 16 vCPUs (AMD EPYC, Intel Xeon).", "melt and quench of the insulator on the channel with PET-MAD, 10 runs (292 atoms): 1,308 to 3,295 s each on 16 vCPUs (AMD EPYC).", "r²SCAN relaxation of the stack in the DFT code, 10 runs (388 atoms): 197 to 800 s each on 16 vCPUs (AMD EPYC, Intel Xeon)."]}